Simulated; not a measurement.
{"step": "MoCl* → Mo* + Cl*", "covered_by": "Si*, 18 in the cell, or 16.2 a nm²", "face": "Mo(321)", "about": "Part of a network of reactions for the thermal atomic layer deposition of Mo on itself. The slab was cut from the crystal at rev-vdW-DF2's lattice (a = 3.149 Å), and is 8.2 Å thick, with its lowest 45% of atoms held. It has narrow (110) terraces, between close-packed steps. In rev-vdW-DF2's tests of this slab with Cl, CO and an adatom, a finer k-mesh than the energies' moved an energy of adsorption by up to 0.02 eV (0.9%), a wider cell (where the site was the same) by 0.010 eV (0.5%), and more held layers by 0.007 eV (0.4%), where the percentages are of those energies' mean size.", "method": "Plane-wave PAW DFT in our DFT code. rev-vdW-DF2 made the structures and vibrations, from starts that learned potentials proposed, and r²SCAN+rVV10, optB88-vdW and RPBE are single points on those structures. optB88-vdW is close kin to rev-vdW-DF2, so their agreement shows little. RPBE has no dispersion, so it binds large fragments too weakly, to the slab and to each other. A star marks what is adsorbed. Energies are electronic, with no zero-point energy unless they say so. PET-MAD ran with D3 dispersion. The slab is Mo66, with its lowest 30 atoms held, in a cell of 1.11 nm² by 27.5 Å, with a dipole correction. Its k-mesh is 2×2 shifted for structures and 3×3 for energies, which are extrapolated from a Gaussian smearing of 0.2 eV. Each energy had a search for lower electronic states. rev-vdW-DF2's also tested for a magnet, and the other methods have spin only where it found one. In a bond or a structure the slab's atoms are marked (s) and the layer's (l), and z is from the slab's highest atom under the layer alone. Atoms count as bonded within 1.22 times the sum of their covalent radii plus 0.1 Å, and hollows of different stacking aren't told apart. Wavenumbers are with the slab held still, so by the reduced mass the stretch of a bond to one of its atoms is too low, by up to about half where that atom is much the lighter. The layer is held still too, so the stretch of a heavy atom's bond to one of its light atoms can be several times too low. The layer serves as the surface. Its atoms stay near their places in the lowest arrangement found in which all touch the slab, and none of the slab's moves by over about 1.8 Å. Each energy is taken against that layer alone. Whatever the equation names is added to the whole layer. Whether such a layer would form, or last at a process's temperature, isn't tested here. Each reactant and product is at its lowest found, in a cell of its own with the whole layer.", "the_layer_alone_in_rev-vdW-DF2": {"copies_by_their_bonds": {"Si to 3 Mo": 5, "Si to 2 Mo": 4, "Si to 6 Mo": 4, "Si to 1 Mo": 2, "Si to 4 Mo": 2, "Si to 5 Mo": 1}, "contacts_of_bonding_length_between_copies": {"Si–Si": 29}}, "search": "The learned potential PET-MAD began 18 scans and 40 guesses with the bonds half made, and refined the lowest. DFT tried 3 of its lowest paths, and a lower one may exist. Moves between sites are taken to be faster than the step.", "known_errors": ["Against 15 barriers of small molecules on Ru, Rh, Ir and NiAl, derived from measurements (three are those of functionals that match molecular beams, one of them RPBE), the mean absolute error was 0.41 eV (46% of the mean size) in rev-vdW-DF2, 0.50 (55%) in r²SCAN+rVV10, 0.35 (39%) in optB88-vdW and 0.16 (18%) in RPBE. On average rev-vdW-DF2 put the 7 from the gas 0.56 eV (77%) too low, the 5 splittings on the surface 0.29 eV (31%) too low and the 3 recombinations 0.28 eV (22%) too high. In rev-vdW-DF2, 29 differences between them of over 0.2 eV (0.87 on average) were 58% off, and 86% had the right sign. So rev-vdW-DF2 missed our pass mark (0.2 eV and 25%, with differences under 50% off and 85% right in sign). RPBE met it. Trends between faces are barely tested. No measured case had a halogen, a precursor or a large ligand, or was on Mo or a silicide.", "In all 26 whole reactions that were checked against tabulated enthalpies (of metal halides, carbonyls and RuO₄), all four methods put the way from the gaseous precursor to the film too far uphill, by a mean 1.6 to 1.9 eV a molecule (47% to 57% of the mean size). Their spread doesn't show this error, and how it's shared among the steps is unknown.", "That check is of clean faces. Among spectators only two values were checked, water's binding among O on Ru and CO's barrier to burning among O on Rh (with 0.44 of a layer, against the measured 0.5), and the mean absolute error was 0.18 eV (20% of the mean size) in rev-vdW-DF2, 0.33 (37%) in r²SCAN+rVV10, 0.18 (21%) in optB88-vdW and 0.27 (30%) in RPBE. These are too few for a pass.", "A lower arrangement may exist. A fragment that is no step's reactant has seldom had such a start.", "Of 161 random states and tops on covered faces, a search twice as long from another seed found one lower by over 0.1 eV for 29 (18%), by 1.12 eV at most, and only a higher one for 25. It found one for 1 of the 2 that had none.", "In 14 random cases with no spin in the narrower cells, VASP's r²SCAN+rVV10 gave the saddles' heights over their two ends within 0.008 eV of this program's on average (1.0% of their mean size), and 0.04 eV at worst."], "outcome": "The top is a saddle that was converged on DFT's forces, with a negative curvature along its mode. DFT relaxations from its two sides gave the structures before and after it. Those could stop at 0.05 eV/Å, so either may be a shelf and no true minimum.", "top_above_the_reactants_eV": {"covered": {"rev-vdW-DF2": 0.62, "r²SCAN+rVV10": 0.72, "optB88-vdW": 0.56, "RPBE": 0.5, "range": "0.22 eV, 37% of their mean size (0.16 eV without RPBE)"}, "clean": {"rev-vdW-DF2": 0.25, "r²SCAN+rVV10": 0.3, "optB88-vdW": 0.22, "RPBE": 0.24}}, "top_above_the_products_eV": {"covered": {"rev-vdW-DF2": 0.44, "r²SCAN+rVV10": 0.31, "optB88-vdW": 0.38, "RPBE": 0.37, "range": "0.13 eV, 35% of their mean size (0.13 eV without RPBE)"}, "clean": {"rev-vdW-DF2": 0.32, "r²SCAN+rVV10": 0.35, "optB88-vdW": 0.31, "RPBE": 0.37}}, "reaction_energy_eV": {"covered": {"rev-vdW-DF2": 0.18, "r²SCAN+rVV10": 0.42, "optB88-vdW": 0.19, "RPBE": 0.13, "range": "0.29 eV, 126% of their mean size (0.24 eV without RPBE)", "signs": "agree"}, "clean": {"rev-vdW-DF2": -0.07, "r²SCAN+rVV10": -0.05, "optB88-vdW": -0.1, "RPBE": -0.13}}, "rise_of_the_top_from_the_clean_face_eV": {"rev-vdW-DF2": 0.96, "r²SCAN+rVV10": 0.98, "optB88-vdW": 0.9, "RPBE": 0.55, "range": "0.43 eV, 51% of their mean size (0.08 eV without RPBE)", "signs": "agree"}, "rates": {"about": "By transition-state theory, at kT/h over the highest in free energy of the top and the two sides, with no tunnelling, diffusion or count of equivalent paths. Where two fragments meet, a constant is per site, and is to be multiplied by both coverages. The adsorbate's atoms vibrate harmonically on a rigid slab, with imaginary modes and those under 50 cm⁻¹ raised to that, which understates the entropy of what is loosely bound. They leave out the layer's own vibrations and the entropy of its arrangements.", "°C": [200, 300, 400], "forward": {"rev-vdW-DF2_zero_point_change_to_the_top_eV": -0.01, "rev-vdW-DF2_prefactor_over_the_top_at_300_°C_per_s": "1.7e+12", "log10_rate_constant_per_s": {"rev-vdW-DF2": [5.7, 6.8, 7.6], "r²SCAN+rVV10": [4.6, 5.9, 6.9], "optB88-vdW": [6.3, 7.3, 8.1], "RPBE": [6.9, 7.9, 8.5], "range": [2.3, 2.0, 1.6], "range_without_RPBE": [1.7, 1.4, 1.2]}}, "backward": {"rev-vdW-DF2_zero_point_change_to_the_top_eV": -0.01, "rev-vdW-DF2_prefactor_over_the_top_at_300_°C_per_s": "2.3e+12", "log10_rate_constant_per_s": {"rev-vdW-DF2": [7.7, 8.6, 9.1], "r²SCAN+rVV10": [9.2, 9.7, 10.1], "optB88-vdW": [8.4, 9.1, 9.6], "RPBE": [8.5, 9.2, 9.6], "range": [1.5, 1.1, 1.0], "range_without_RPBE": [1.5, 1.1, 1.0]}}}, "in_rev-vdW-DF2": {"apart": {"MoCl*": "Mo to 1 Mo and 6 Si", "Mo*": "Mo to 2 Mo and 6 Si", "Cl*": "Cl to 1 Si"}, "along_the_path": {"before": {"eV_against_the_top_on_the_structures_mesh": -0.64, "parting_Mo1–Cl2_Å": 2.32, "bonded": "Mo to 1 Mo and 6 Si"}, "top": {"eV_against_the_top_on_the_structures_mesh": 0.0, "parting_Mo1–Cl2_Å": 3.39, "bonded": "Mo to 1 Mo and 6 Si; Cl to 1 Si"}, "after": {"eV_against_the_top_on_the_structures_mesh": -0.03, "parting_Mo1–Cl2_Å": 3.91, "bonded": "Mo to 1 Mo and 6 Si; Cl to 1 Si"}}, "at_the_top": {"bonds_to_the_slab_Å": {"Mo1–Si(l)": [2.42, 2.43, 2.52, 2.55, 2.57, 2.61], "Mo1–Mo(s)": [3.19], "Cl2–Si(l)": [2.14]}, "bader_charge_e": -0.53, "bader_charges_e": {"Mo1": 0.18, "Cl2": -0.71}, "work_function_eV": {"the_layer_alone": 4.81, "with_it": 5.01}, "wavenumbers_cm-1": "40i 53 181 199 213 292", "structure_Å": "Mo1 0.00 0.00 2.22; Cl2 -1.90 -0.22 5.02; Mo(s) 0.67 0.53 -0.86; Si(l) -2.41 -0.48 2.96; Si(l) 0.35 -1.92 0.57; Si(l) -1.59 -0.10 0.40; Si(l) -0.33 2.18 1.21; Si(l) 2.30 -0.72 1.46; Si(l) 2.02 1.63 1.98"}}, "doubts": ["Some of these results are doubtful; see the notes after them."], "notes_on_the_results": {"doubts": ["In rev-vdW-DF2 1 of 5 starts of MoCl* on the clean face didn't stay as they were. The lowest of those became Mo* + Cl*, 0.00 eV below the given state, which may be short-lived.", "Mo* moves distant atoms of the slab or the layer by up to 0.83 Å, so its energy may include a change of the face itself.", "Cl* moves distant atoms of the slab or the layer by up to 0.62 Å, so its energy may include a change of the face itself.", "The top moves an atom of the slab or the layer by 0.95 Å, so it doesn't simply lie on the face as that was cut."]}, "run_times": ["a search for a fragment's layers with the learned potential PET-MAD (92 atoms): 1,812 s on 16 vCPUs (AMD EPYC).", "anneals by molecular dynamics, and relaxations with a learned potential, and not DFT (84 atoms): 105 s on one shared H100.", "relaxations with a learned potential, and not DFT (84 atoms): 1 s on one shared H100.", "rev-vdW-DF2 relaxation of a slab in our DFT code, 5 runs (84 atoms): 107 to 318 s each on 16 vCPUs (AMD EPYC, Intel Xeon).", "rev-vdW-DF2 single point on a slab in our DFT code, with a search for lower electronic states, 4 runs (84 to 86 atoms): 30 to 689 s each on 16 vCPUs (AMD EPYC).", "a search for a fragment's poses with the learned potential PET-MAD (86 atoms): 300 s on 16 vCPUs (Intel Xeon).", "a search for a step's saddles with the learned potential PET-MAD (86 atoms): 820 s on 16 vCPUs (AMD EPYC).", "rev-vdW-DF2 search for a saddle and its ends in our DFT code, with the learned potential PET-MAD choosing the steps (86 atoms): 1,499 s on 16 vCPUs (AMD EPYC).", "r²SCAN+rVV10 single point on a slab in our DFT code, with a search for lower electronic states, 2 runs (84 to 86 atoms): 167 s each on 16 vCPUs (AMD EPYC).", "optB88-vdW single point on a slab in our DFT code, with a search for lower electronic states, 2 runs (84 to 86 atoms): 71 to 183 s each on 16 vCPUs (Intel Xeon).", "RPBE single point on a slab in our DFT code, with a search for lower electronic states, 2 runs (84 to 86 atoms): 75 to 106 s each on 16 vCPUs (Intel Xeon).", "rev-vdW-DF2 force constants of an adsorbate by finite differences in our DFT code (86 atoms): 281 s on 16 vCPUs (AMD EPYC)."]}